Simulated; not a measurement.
{"formula": "Ag8Te3Se", "space_group": "P1", "property": "Seebeck coefficient against doping and temperature", "of": {"carriers": "holes"}, "method": {"name": "Boltzmann equation at a constant relaxation time, on HSE06's bands with spin–orbit coupling, as our own script fitted them to its levels and r²SCAN's", "program": "The DFT code and BoltzTraP2 26.3.1", "known_error": "In our tests on 16 doped crystals with gaps under 1 eV in r²SCAN, it missed 66 measured coefficients by 20 μV/K in the median, and nine in ten by under 70. Our checks add no k-points between the lines that a note describes, so a value can occasionally be off by several times what they show, above all where many bands cross near an edge, as in a supercell."}, "notes": ["The undoped values hang on the gap, and the coefficient above all on the assumption that electrons and holes have the same relaxation time. At 300 K they hold only for a perfect crystal, since a real one's defects can outnumber so few carriers.", "Each mass is that of one parabolic band with as many holes and the same conductivity or Seebeck coefficient. Those are of the holes alone, and count the undoped crystal's own among them.", "The values without an axis are for grains of all orientations side by side. In so low a symmetry the axes are the conductivity's principal ones, which are found anew at each doping and temperature.", "While one sign of carrier conducts, the coefficient depends on how the relaxation time changes with energy, and not on its length. The second set of values has scattering in proportion to the density of states, which in doped crystals missed measurements by more, nearly always falling short, and sometimes had the wrong sign.", "The highest power factor is sought among the dopings of 10¹⁷ to 10²¹ per cm³ that give the coefficient the carriers' own sign, and leave the Fermi level within 0.5 eV of the gap.", "Doping only moves the Fermi level in the static crystal's bands, which is crude at 10²¹ per cm³. Phonon drag and polarons are left out, and whether the crystal can be so doped or so heated isn't calculated.", "The remaining notes are on the crystal's structure and ground state.", "r²SCAN puts Cu's and Ag's filled d levels too high, so such a compound's gap is typically 0.6 to 1.1 eV too narrow, and can close."], "caution": "Some of these results are doubtful; see the notes after them.", "structure": {"cell": {"a": 4.668, "b": 7.346, "c": 8.222, "alpha": 84.68, "beta": 90.33, "gamma": 89.51}, "sites": [["Ag", "1a", 0, 0, 0], ["Ag", "1a", 0.014, 0.858, 0.3574], ["Ag", "1a", 0.2311, 0.6224, 0.8378], ["Ag", "1a", 0.3765, 0.5301, 0.3892], ["Ag", "1a", 0.5019, 0.8131, 0.1214], ["Ag", "1a", 0.5261, 0.9679, 0.7669], ["Ag", "1a", 0.7358, 0.2112, 0.2917], ["Ag", "1a", 0.9015, 0.2934, 0.7383], ["Te", "1a", 0.2197, 0.1632, 0.4891], ["Te", "1a", 0.4819, 0.2323, 0.9867], ["Te", "1a", 0.7181, 0.6602, 0.6319], ["Se", "1a", 0.9982, 0.6198, 0.1363]], "relaxed_in": "r²SCAN", "starting_structure": "a calculated one from the Alexandria database"}, "values": {"net_doping_per_cm3": [1e+18, 1e+19, 1e+20, 1e+21], "seebeck_coefficient_microvolt_per_K": {"300 K": [543, 346, 162, 33], "600 K": [531, 427, 234, 69], "900 K": [-109, 372, 277, 102]}, "seebeck_coefficient_with_scattering_by_density_of_states_microvolt_per_K": {"300 K": [491, 296, 121, -3], "600 K": [-148, 363, 189, 22], "900 K": [-341, -186, 211, 51]}, "seebeck_coefficient_by_axis_microvolt_per_K": {"best conducting": {"300 K": [537, 341, 160, 32], "600 K": [566, 426, 234, 66], "900 K": [-246, 405, 277, 100]}, "second": {"300 K": [551, 353, 165, 32], "600 K": [568, 428, 233, 67], "900 K": [-44, 408, 276, 98]}, "third": {"300 K": [546, 348, 160, 41], "600 K": [370, 427, 236, 80], "900 K": [33, 227, 284, 116]}}, "conductivity_over_relaxation_time_1e18_per_ohm_m_s": {"300 K": [0.038, 0.38, 3.7, 27], "600 K": [0.037, 0.34, 3.3, 24], "900 K": [0.21, 0.33, 2.8, 22]}, "conductivity_over_relaxation_time_by_axis_1e18_per_ohm_m_s": {"best conducting": {"300 K": [0.056, 0.55, 5.2, 39], "600 K": [0.051, 0.48, 4.6, 34], "900 K": [0.27, 0.45, 4.0, 30]}, "second": {"300 K": [0.042, 0.42, 4.1, 29], "600 K": [0.04, 0.38, 3.7, 26], "900 K": [0.21, 0.35, 3.1, 24]}, "third": {"300 K": [0.018, 0.18, 1.8, 13], "600 K": [0.02, 0.16, 1.5, 12], "900 K": [0.16, 0.19, 1.4, 11]}}, "undoped_seebeck_coefficient_microvolt_per_K": {"300 K": -531, "600 K": -276, "900 K": -197}, "undoped_seebeck_coefficient_with_scattering_by_density_of_states_microvolt_per_K": {"300 K": -948, "600 K": -483, "900 K": -326}, "undoped_seebeck_coefficient_by_axis_microvolt_per_K": {"best conducting": {"300 K": -802, "600 K": -424, "900 K": -303}, "second": {"300 K": -378, "600 K": -187, "900 K": -133}, "third": {"300 K": -162, "600 K": -99, "900 K": -77}}, "undoped_conductivity_over_relaxation_time_1e18_per_ohm_m_s": {"300 K": 3.8e-05, "600 K": 0.023, "900 K": 0.25}, "undoped_conductivity_over_relaxation_time_by_axis_1e18_per_ohm_m_s": {"best conducting": {"300 K": 5.4e-05, "600 K": 0.032, "900 K": 0.33}, "second": {"300 K": 3.3e-05, "600 K": 0.022, "900 K": 0.24}, "third": {"300 K": 2.6e-05, "600 K": 0.016, "900 K": 0.17}}, "undoped_carriers_of_each_sign_per_cm3": {"300 K": 210000000000000.0, "600 K": 1.4e+17, "900 K": 1.6e+18}, "fermi_level_below_the_valence_band_top_eV": {"300 K": [-0.1, -0.04, 0.04, 0.22], "600 K": [-0.25, -0.13, 0.0, 0.21], "900 K": [-0.37, -0.25, -0.07, 0.18]}, "conductivity_mass_in_electron_masses": {"300 K": [0.73, 0.74, 0.76, 1.1], "600 K": [0.83, 0.83, 0.86, 1.2], "900 K": [0.97, 0.97, 1.0, 1.3]}, "seebeck_mass_in_electron_masses": {"300 K": [1.5, 1.5, 1.5, 1.1], "600 K": [1.4, 1.4, 1.4, 1.2], "900 K": [1.3, 1.3, 1.3, 1.2]}, "highest_power_factor_over_relaxation_time_1e10_W_per_m_K2_s": {"300 K": 9.7, "600 K": 20, "900 K": 29}, "doping_at_that_power_factor_per_cm3": {"300 K": 1e+20, "600 K": 2e+20, "900 K": 4e+20}, "seebeck_coefficient_at_that_power_factor_microvolt_per_K": {"300 K": 148, "600 K": 167, "900 K": 173}, "gap_of_these_bands_eV": 0.56}, "ground_state": {"method": "r²SCAN", "program": "dft", "energy_above_hull_meV_per_atom": 25, "magnetic_order": "none"}, "notes_on_the_results": {"notes": ["The bands are r²SCAN's, corrected by a fit to HSE06's own levels at 38 k-points. Near the edges the fit misses a point that is left out of it by about 7 meV, on average.", "The bands have a gap of 0.56 eV, against a gap of 0.30 eV in r²SCAN with spin–orbit coupling. HSE06 was made self-consistent on a thin k-mesh, which can widen a narrow gap by about 0.05 eV.", "Within 0.3 eV of their top, the valence bands have maxima at a point near k = (−0.06, 0.17, 0.46) (2 valleys, in one spin–orbit branch), at a point near k = (−0.05, 0.12, 0.4) (2 valleys, in one spin–orbit branch, 0.02 eV lower), at a point near k = (0.17, 0.4, −0.12) (2 valleys, in one spin–orbit branch, 0.22 eV lower) and at a point near k = (0.01, 0, −0.15) (2 valleys, in one spin–orbit branch, 0.30 eV lower). Here k is in the reciprocal axes of the conventional cell. Valleys with a barrier of under 15 meV between them count as one. Where the coupling parts the spins, a valley that is named for a point may lie beside it. Where two bands cross, the interpolation can make the crossing look like a valley.", "The sums count the calculated bands' states within 1.2 eV of the band edges, with BoltzTraP2's limit on the Fermi function's argument (fd._FD_XMAX) set to 60. For the second set, our script finds the mean squared velocity at each energy in bins of 0.005 meV, on up to eight randomly shifted k-meshes.", "BoltzTraP2 interpolated the bands from 1,178 k-points that symmetry leaves distinct, and misses further points near the edges by about 2 meV. The crystal's lattice planes lie up to 8.2 Å apart, so each k-point near a band edge was put on a line of 12 across the zone, at right angles to those planes. As a check, the sums were repeated with lines of half as many, and with a Fourier series that is smoother from one line to the next, each time with other random shifts. That changes the given tables of Seebeck coefficients and conductivities by 5% or less, with a coefficient's size taken as at least 86 μV/K and at most 500.", "The undoped crystal's own electrons and holes change the coefficient by 10 μV/K or more up to 10¹⁸ per cm³ at 600 K and up to 10¹⁹ at 900 K, and the second set's often at heavier doping and lower temperature too. Those values, of which some even have their sign reversed, hang on the gap, and on giving electrons and holes the same relaxation time."]}, "run_times": {"this_property": ["r²SCAN+SOC single point with band energies, 10 runs (12 atoms, 72 k-points): from 79 s (bands at 8 k-points) to 2.8 min (bands at 74 k-points) on 16 vCPUs (Intel Xeon), summing to 20 min.", "Gaussian-process model of a hybrid's correction to the bands, 3 runs: 3 s each on 4 vCPUs (AMD EPYC), summing to 9 s.", "HSE06+SOC single point with band energies, 3 runs (12 atoms, 12 k-points, light settings): from 2.1 min (bands at 9 k-points) to 3.4 min (bands at 12 k-points) on 32 vCPUs (Intel Xeon), summing to 7.9 min.", "r²SCAN+SOC single point with band energies, 10 runs (12 atoms, 72 k-points): from 2.3 min (bands at 72 k-points) to 6.0 min (bands at 71 k-points) on 16 vCPUs (Intel Xeon), summing to 34 min.", "BoltzTraP2, band interpolation and Boltzmann transport, 3 runs (12 atoms, 14 bands): from 23 s (896 irreducible k-points) to 24 s (1,178 irreducible k-points) on 4 vCPUs (AMD EPYC), summing to 70 s.", "BoltzTraP2, band interpolation and search for valleys (12 atoms, 14 bands, 470 irreducible k-points): 8 s on 4 vCPUs (AMD EPYC).", "Together these used 19 vCPU-hours."]}}